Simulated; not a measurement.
{"material": "amorphous Sm₀.₉Sr₀.₁O₀.₈₈N₀.₃₈ on GaN", "family": "amorphous insulators on GaN and silicon carbide", "design": {"channel": "GaN", "host": "Sm", "guest": "Sr", "share": 0.1, "nitrogen": 0.3}, "what": "one periodic stack of partly crystallised Sm₀.₉Sr₀.₁O₀.₈₈N₀.₃₈ and GaN(0001), with two interfaces", "formula": "Ga120Sm42Sr5H18N140O47", "method": "Quenched from the melt with the learned potential PET-MAD, and partly relaxed in r²SCAN (our DFT code) with the channel's inner planes held. The barriers use this stack's line-up, HSE06 edges for the channel, and dielectric-dependent PBE0 edges for the vibrating glass. The channel is two mirrored halves, whose backs are capped with hydrogen and face each other across a gap.", "check_against_measurements": {"summary": "Barriers for holes were compared with 18 photoemission values from three groups, mostly of simple oxides on GaN. A change of insulator within one group's values was 0.63 eV off, against 1.03 eV for predicting no change, but among the metal oxides alone it was hardly better than predicting no change. Barriers for electrons failed the same check (1.6 eV off, no better than no change), and oxynitrides, the interface's own dipole and the other properties are unchecked.", "properties": {"barrier for holes": {"bar": "missed, with an error in a change of 0.63 eV, where 0.5 was allowed and predicting no change gives 1.03", "least_change_taken_as_resolved": "0.65 eV"}}, "failed": {"barrier for electrons": "an error in a change of 1.63 eV, against a bar of 0.50 and 1.60 for predicting no change"}}, "known_limit": "Against 12 measured cases on GaN and SiC, ten of this method's conduction edges were within about 0.8 eV, as often high as low. MgO's was about 3 eV too low, and that of an oxide of Al and Ti 1.5 eV too high. So a change in the barrier for electrons between insulators was no better than predicting none. Where our DFT code holds a lanthanide's 4f shell in the core, it uses pslibrary's PAW files with an added f projector. That projector was set by agreement with VASP, so a repeat in VASP isn't wholly independent.", "caveats": ["The learned potential treated Sm as Y. DFT has Sm with its 4f shell in the core, so the edges leave out any 4f levels.", "By our own rule, a cell is partly crystallised if its cations' strongest Bragg peak is over half a perfect crystal's. Glassy ones have 0.15 to 0.4 of it, and some lie between.", "The hybrid's gaps of these glasses can miss those of real films by about 2 eV either way. Silica's is 9.9 eV against a measured 8.9 (Afanas'ev and Stesmans, 2000), and MgO's barriers on GaN are 2.3 eV for holes and 0.1 for electrons, against a measured 1.2 and 2.8 (Supardan and colleagues, 2019)."], "caution": "Some of these results are doubtful; see the notes after them.", "quench_ps": 13.8, "partly_crystallised": true, "strongest_bragg_peak_of_the_cations": 0.718, "barriers_ev": {"electrons": 0.406, "holes": -0.421}, "r2scan_gap_at_one_k_point_ev": 1.328, "largest_force_left_ev_angstrom": 0.459, "structure_from_learned_potential": {"lattice_angstrom": [[9.567, 5.524, 0.0], [-9.567, 5.524, 0.0], [0.0, 0.0, 48.394]], "sites_fractional": [["Ga", 0.0068, 0.503, 0.5785], ["Ga", 0.1626, 0.8358, 0.5851], ["Ga", 0.0009, 0.0155, 0.5797], ["Ga", 0.1481, 0.3145, 0.5809], ["Ga", 0.3367, 0.6682, 0.5815], ["Ga", 0.3416, 0.1724, 0.581], ["Ga", 0.4963, 0.5025, 0.5789], ["Ga", 0.6747, 0.8438, 0.5825], ["Ga", 0.5013, 0.9977, 0.5702], ["Ga", 0.6732, 0.3288, 0.5795], ["Ga", 0.8223, 0.6585, 0.5816], ["Ga", 0.8538, 0.1634, 0.5793], ["N", 0.172, 0.6759, 0.568], ["N", 0.333, 0.0003, 0.5678], ["N", 0.1776, 0.1669, 0.5657], ["N", 0.3213, 0.4926, 0.5683], ["N", 0.5021, 0.8303, 0.5661], ["N", 0.5081, 0.3367, 0.5672], ["N", 0.6641, 0.6706, 0.5671], ["N", 0.8319, 0.9949, 0.5636], ["N", 0.6762, 0.1626, 0.5669], ["N", 0.836, 0.4998, 0.5669], ["N", 0.9952, 0.8357, 0.5701], ["N", 0.0001, 0.3377, 0.5643], ["Ga", 0.168, 0.6688, 0.5271], ["Ga", 0.3294, 0.9996, 0.5259], ["Ga", 0.1678, 0.167, 0.5259], ["Ga", 0.3305, 0.4983, 0.5271], ["Ga", 0.5008, 0.8297, 0.5253], ["Ga", 0.5007, 0.3338, 0.5265], ["Ga", 0.6673, 0.6681, 0.5268], ["Ga", 0.8326, 0.9987, 0.5249], ["Ga", 0.671, 0.1688, 0.5253], ["Ga", 0.8343, 0.5008, 0.5263], ["Ga", 0.9989, 0.8337, 0.5279], ["Ga", 0.0005, 0.3341, 0.5251], ["N", 0.0, 0.5, 0.5129], ["N", 0.1667, 0.8333, 0.5129], ["N", 0.0, 0.0, 0.5129], ["N", 0.1667, 0.3333, 0.5129], ["N", 0.3333, 0.6667, 0.5129], ["N", 0.3333, 0.1667, 0.5129], ["N", 0.5, 0.5, 0.5129], ["N", 0.6667, 0.8333, 0.5129], ["N", 0.5, 0.0, 0.5129], ["N", 0.6667, 0.3333, 0.5129], ["N", 0.8333, 0.6667, 0.5129], ["N", 0.8333, 0.1667, 0.5129], ["Ga", 0.0, 0.5, 0.4724], ["Ga", 0.1667, 0.8333, 0.4724], ["Ga", 0.0, 0.0, 0.4724], ["Ga", 0.1667, 0.3333, 0.4724], ["Ga", 0.3333, 0.6667, 0.4724], ["Ga", 0.3333, 0.1667, 0.4724], ["Ga", 0.5, 0.5, 0.4724], ["Ga", 0.6667, 0.8333, 0.4724], ["Ga", 0.5, 0.0, 0.4724], ["Ga", 0.6667, 0.3333, 0.4724], ["Ga", 0.8333, 0.6667, 0.4724], ["Ga", 0.8333, 0.1667, 0.4724], ["N", 0.1667, 0.6667, 0.4592], ["N", 0.3333, 1.0, 0.4592], ["N", 0.1667, 0.1667, 0.4592], ["N", 0.3333, 0.5, 0.4592], ["N", 0.5, 0.8333, 0.4592], ["N", 0.5, 0.3333, 0.4592], ["N", 0.6667, 0.6667, 0.4592], ["N", 0.8333, 1.0, 0.4592], ["N", 0.6667, 0.1667, 0.4592], ["N", 0.8333, 0.5, 0.4592], ["N", 0.0, 0.8333, 0.4592], ["N", 1.0, 0.3333, 0.4592], ["Ga", 0.1667, 0.6667, 0.4188], ["Ga", 0.3333, 1.0, 0.4188], ["Ga", 0.1667, 0.1667, 0.4188], ["Ga", 0.3333, 0.5, 0.4188], ["Ga", 0.5, 0.8333, 0.4188], ["Ga", 0.5, 0.3333, 0.4188], ["Ga", 0.6667, 0.6667, 0.4188], ["Ga", 0.8333, 1.0, 0.4188], ["Ga", 0.6667, 0.1667, 0.4188], ["Ga", 0.8333, 0.5, 0.4188], ["Ga", 0.0, 0.8333, 0.4188], ["Ga", 1.0, 0.3333, 0.4188], ["N", 0.0, 0.5, 0.4055], ["N", 0.1667, 0.8333, 0.4055], ["N", 0.0, 0.0, 0.4055], ["N", 0.1667, 0.3333, 0.4055], ["N", 0.3333, 0.6667, 0.4055], ["N", 0.3333, 0.1667, 0.4055], ["N", 0.5, 0.5, 0.4055], ["N", 0.6667, 0.8333, 0.4055], ["N", 0.5, 0.0, 0.4055], ["N", 0.6667, 0.3333, 0.4055], ["N", 0.8333, 0.6667, 0.4055], ["N", 0.8333, 0.1667, 0.4055], ["Ga", 0.0, 0.5, 0.3651], ["Ga", 0.1667, 0.8333, 0.3651], ["Ga", 0.0, 0.0, 0.3651], ["Ga", 0.1667, 0.3333, 0.3651], ["Ga", 0.3333, 0.6667, 0.3651], ["Ga", 0.3333, 0.1667, 0.3651], ["Ga", 0.5, 0.5, 0.3651], ["Ga", 0.6667, 0.8333, 0.3651], ["Ga", 0.5, 0.0, 0.3651], ["Ga", 0.6667, 0.3333, 0.3651], ["Ga", 0.8333, 0.6667, 0.3651], ["Ga", 0.8333, 0.1667, 0.3651], ["N", 0.1667, 0.6667, 0.3519], ["N", 0.3333, 1.0, 0.3519], ["N", 0.1667, 0.1667, 0.3519], ["N", 0.3333, 0.5, 0.3519], ["N", 0.5, 0.8333, 0.3519], ["N", 0.5, 0.3333, 0.3519], ["N", 0.6667, 0.6667, 0.3519], ["N", 0.8333, 1.0, 0.3519], ["N", 0.6667, 0.1667, 0.3519], ["N", 0.8333, 0.5, 0.3519], ["N", 0.0, 0.8333, 0.3519], ["N", 1.0, 0.3333, 0.3519], ["H", 0.3333, 1.0, 0.3308], ["H", 0.1667, 0.1667, 0.3308], ["H", 0.3333, 0.5, 0.3308], ["H", 0.5, 0.8333, 0.3308], ["H", 0.6667, 0.6667, 0.3308], ["H", 0.6667, 0.1667, 0.3308], ["H", 0.8333, 0.5, 0.3308], ["H", 0.0, 0.8333, 0.3308], ["H", 1.0, 0.3333, 0.3308], ["Ga", 0.0037, 0.5142, 0.9994], ["Ga", 0.1574, 0.8511, 0.9992], ["Ga", 0.015, 0.9948, 0.9981], ["Ga", 0.1553, 0.3243, 0.9992], ["Ga", 0.3352, 0.6663, 0.9989], ["Ga", 0.3373, 0.1747, 0.9985], ["Ga", 0.4971, 0.4997, 0.011], ["Ga", 0.6698, 0.8414, 0.9976], ["Ga", 0.4904, 0.9947, 0.9988], ["Ga", 0.6706, 0.3316, 0.9993], ["Ga", 0.8213, 0.6617, 0.9974], ["Ga", 0.8398, 0.1707, 0.005], ["N", 0.1733, 0.6812, 0.0115], ["N", 0.3332, 0.0073, 0.0131], ["N", 0.1701, 0.1672, 0.0138], ["N", 0.3254, 0.4949, 0.0137], ["N", 0.5012, 0.8342, 0.0123], ["N", 0.5062, 0.3354, 0.0141], ["N", 0.6629, 0.6721, 0.0131], ["N", 0.8435, 0.0027, 0.0112], ["N", 0.6645, 0.1602, 0.0124], ["N", 0.8311, 0.5017, 0.0124], ["N", 0.9828, 0.8204, 0.015], ["N", 0.9984, 0.3437, 0.0141], ["Ga", 0.1677, 0.6696, 0.0527], ["Ga", 0.3329, 0.0006, 0.0533], ["Ga", 0.1672, 0.1663, 0.0535], ["Ga", 0.3289, 0.4994, 0.0547], ["Ga", 0.5003, 0.8336, 0.0529], ["Ga", 0.5002, 0.3298, 0.0548], ["Ga", 0.6707, 0.6709, 0.0543], ["Ga", 0.8356, 0.9992, 0.0533], ["Ga", 0.6652, 0.1654, 0.0537], ["Ga", 0.8336, 0.5011, 0.053], ["Ga", 0.9982, 0.8316, 0.0541], ["Ga", 0.0008, 0.3359, 0.0544], ["N", 0.0, 0.5, 0.0669], ["N", 0.1667, 0.8333, 0.0669], ["N", 0.0, 0.0, 0.0669], ["N", 0.1667, 0.3333, 0.0669], ["N", 0.3333, 0.6667, 0.0669], ["N", 0.3333, 0.1667, 0.0669], ["N", 0.5, 0.5, 0.0669], ["N", 0.6667, 0.8333, 0.0669], ["N", 0.5, 0.0, 0.0669], ["N", 0.6667, 0.3333, 0.0669], ["N", 0.8333, 0.6667, 0.0669], ["N", 0.8333, 0.1667, 0.0669], ["Ga", 0.0, 0.5, 0.1073], ["Ga", 0.1667, 0.8333, 0.1073], ["Ga", 0.0, 0.0, 0.1073], ["Ga", 0.1667, 0.3333, 0.1073], ["Ga", 0.3333, 0.6667, 0.1073], ["Ga", 0.3333, 0.1667, 0.1073], ["Ga", 0.5, 0.5, 0.1073], ["Ga", 0.6667, 0.8333, 0.1073], ["Ga", 0.5, 0.0, 0.1073], ["Ga", 0.6667, 0.3333, 0.1073], ["Ga", 0.8333, 0.6667, 0.1073], ["Ga", 0.8333, 0.1667, 0.1073], ["N", 0.1667, 0.6667, 0.1206], ["N", 0.3333, 1.0, 0.1206], ["N", 0.1667, 0.1667, 0.1206], ["N", 0.3333, 0.5, 0.1206], ["N", 0.5, 0.8333, 0.1206], ["N", 0.5, 0.3333, 0.1206], ["N", 0.6667, 0.6667, 0.1206], ["N", 0.8333, 1.0, 0.1206], ["N", 0.6667, 0.1667, 0.1206], ["N", 0.8333, 0.5, 0.1206], ["N", 0.0, 0.8333, 0.1206], ["N", 1.0, 0.3333, 0.1206], ["Ga", 0.1667, 0.6667, 0.161], ["Ga", 0.3333, 1.0, 0.161], ["Ga", 0.1667, 0.1667, 0.161], ["Ga", 0.3333, 0.5, 0.161], ["Ga", 0.5, 0.8333, 0.161], ["Ga", 0.5, 0.3333, 0.161], ["Ga", 0.6667, 0.6667, 0.161], ["Ga", 0.8333, 1.0, 0.161], ["Ga", 0.6667, 0.1667, 0.161], ["Ga", 0.8333, 0.5, 0.161], ["Ga", 0.0, 0.8333, 0.161], ["Ga", 1.0, 0.3333, 0.161], ["N", 0.0, 0.5, 0.1742], ["N", 0.1667, 0.8333, 0.1742], ["N", 0.0, 0.0, 0.1742], ["N", 0.1667, 0.3333, 0.1742], ["N", 0.3333, 0.6667, 0.1742], ["N", 0.3333, 0.1667, 0.1742], ["N", 0.5, 0.5, 0.1742], ["N", 0.6667, 0.8333, 0.1742], ["N", 0.5, 0.0, 0.1742], ["N", 0.6667, 0.3333, 0.1742], ["N", 0.8333, 0.6667, 0.1742], ["N", 0.8333, 0.1667, 0.1742], ["Ga", 0.0, 0.5, 0.2147], ["Ga", 0.1667, 0.8333, 0.2147], ["Ga", 0.0, 0.0, 0.2147], ["Ga", 0.1667, 0.3333, 0.2147], ["Ga", 0.3333, 0.6667, 0.2147], ["Ga", 0.3333, 0.1667, 0.2147], ["Ga", 0.5, 0.5, 0.2147], ["Ga", 0.6667, 0.8333, 0.2147], ["Ga", 0.5, 0.0, 0.2147], ["Ga", 0.6667, 0.3333, 0.2147], ["Ga", 0.8333, 0.6667, 0.2147], ["Ga", 0.8333, 0.1667, 0.2147], ["N", 0.1667, 0.6667, 0.2279], ["N", 0.3333, 1.0, 0.2279], ["N", 0.1667, 0.1667, 0.2279], ["N", 0.3333, 0.5, 0.2279], ["N", 0.5, 0.8333, 0.2279], ["N", 0.5, 0.3333, 0.2279], ["N", 0.6667, 0.6667, 0.2279], ["N", 0.8333, 1.0, 0.2279], ["N", 0.6667, 0.1667, 0.2279], ["N", 0.8333, 0.5, 0.2279], ["N", 0.0, 0.8333, 0.2279], ["N", 1.0, 0.3333, 0.2279], ["H", 0.3333, 1.0, 0.249], ["H", 0.1667, 0.1667, 0.249], ["H", 0.3333, 0.5, 0.249], ["H", 0.5, 0.8333, 0.249], ["H", 0.6667, 0.6667, 0.249], ["H", 0.6667, 0.1667, 0.249], ["H", 0.8333, 0.5, 0.249], ["H", 0.0, 0.8333, 0.249], ["H", 1.0, 0.3333, 0.249], ["O", 0.8467, 0.1396, 0.8565], ["Sm", 0.1608, 0.8354, 0.9329], ["Sm", 0.5443, 0.3785, 0.6382], ["O", 0.6511, 0.3593, 0.9062], ["Sm", 0.0282, 0.9545, 0.7071], ["Sr", 0.2278, 0.1888, 0.7688], ["O", 0.6816, 0.3176, 0.9619], ["O", 0.8717, 0.6258, 0.7274], ["O", 0.7807, 0.604, 0.6189], ["O", 0.4406, 0.0961, 0.6761], ["Sr", 0.5488, 0.0006, 0.6398], ["O", 0.1558, 0.5049, 0.6799], ["O", 0.2298, 0.6891, 0.7298], ["O", 0.965, 0.4051, 0.9071], ["N", 0.803, 0.8068, 0.6776], ["N", 0.7008, 0.8969, 0.6206], ["Sm", 0.6926, 0.8839, 0.8483], ["N", 0.2435, 0.3772, 0.7275], ["Sm", 0.7137, 0.2477, 0.8756], ["O", 0.5729, 0.0414, 0.9059], ["Sm", 0.2906, 0.7113, 0.8222], ["O", 0.9669, 0.5827, 0.6634], ["O", 0.2748, 0.141, 0.8205], ["Sm", 0.7969, 0.8092, 0.9277], ["Sm", 0.1818, 0.6514, 0.6424], ["Sm", 0.2412, 0.0363, 0.6512], ["N", 0.9613, 0.7162, 0.9074], ["Sm", 0.3591, 0.2766, 0.7057], ["Sm", 0.1741, 0.1506, 0.9399], ["O", 0.668, 0.2876, 0.6173], ["N", 0.8958, 0.3422, 0.7232], ["Sm", 0.9994, 0.1431, 0.825], ["O", 0.7912, 0.8248, 0.8806], ["O", 0.373, 0.7063, 0.6196], ["Sm", 0.4816, 0.5116, 0.8118], ["O", 0.1918, 0.5506, 0.8551], ["Sm", 0.8416, 0.1682, 0.7622], ["O", 0.2751, 0.736, 0.9101], ["Sm", 0.3348, 0.936, 0.7102], ["O", 0.6706, 0.6985, 0.8256], ["Sm", 0.3639, 0.5893, 0.7034], ["N", 0.1066, 0.1164, 0.6741], ["O", 0.3546, 0.6374, 0.9615], ["Sm", 0.9131, 0.4575, 0.8103], ["Sm", 0.829, 0.8104, 0.7935], ["N", 0.1065, 0.2866, 0.9626], ["Sm", 0.1608, 0.925, 0.8157], ["O", 0.3638, 0.1876, 0.6194], ["Sm", 0.5015, 0.1683, 0.8079], ["Sr", 0.0694, 0.7444, 0.7601], ["O", 0.5539, 0.6816, 0.9134], ["Sm", 0.1517, 0.4758, 0.9399], ["O", 0.5821, 0.355, 0.7222], ["O", 0.6797, 0.8606, 0.9596], ["O", 0.5601, 0.7377, 0.7328], ["O", 0.449, 0.9725, 0.961], ["Sm", 0.894, 0.0481, 0.6452], ["Sr", 0.4712, 0.4892, 0.9446], ["N", 0.1128, 0.6072, 0.7935], ["O", 0.9561, 0.9213, 0.8317], ["Sm", 0.6847, 0.9024, 0.7044], ["Sm", 0.9353, 0.7431, 0.647], ["O", 0.1142, 0.1568, 0.8635], ["Sm", 0.5285, 0.8489, 0.7677], ["O", 0.3639, 0.9289, 0.7994], ["N", 0.4823, 0.4938, 0.6782], ["O", 0.0201, 0.5545, 0.9615], ["O", 0.3906, 0.6363, 0.7905], ["Sm", 0.4935, 0.8294, 0.9344], ["N", 0.0001, 0.1663, 0.6065], ["Sm", 0.3901, 0.9472, 0.8767], ["O", 0.9001, 0.061, 0.724], ["Sm", 0.6755, 0.2331, 0.7035], ["O", 0.9761, 0.0327, 0.9146], ["N", 0.0383, 0.2845, 0.788], ["N", 0.2442, 0.3746, 0.9092], ["O", 0.3818, 0.2367, 0.9613], ["Sm", 0.8323, 0.4953, 0.9352], ["Sm", 0.0185, 0.2307, 0.893], ["Sm", 0.0205, 0.5682, 0.7061], ["O", 0.7016, 0.3969, 0.6715], ["O", 0.5857, 0.021, 0.7296], ["Sm", 0.0245, 0.924, 0.8785], ["O", 0.7899, 0.1597, 0.6661], ["Sm", 0.5072, 0.1651, 0.9345], ["O", 0.4721, 0.807, 0.856], ["Sm", 0.1844, 0.492, 0.7661], ["Sr", 0.7091, 0.5754, 0.8675], ["N", 0.5022, 0.3555, 0.7868], ["Sm", 0.5553, 0.6939, 0.643], ["Sm", 0.8501, 0.3726, 0.6436], ["O", 0.1397, 0.8471, 0.6847], ["O", 0.4898, 0.5115, 0.6166], ["N", 0.5125, 0.1589, 0.8538], ["Sm", 0.6942, 0.4334, 0.7623], ["O", 0.8578, 0.4638, 0.8541], ["N", 0.1084, 0.9461, 0.9676], ["Sm", 0.3456, 0.2337, 0.866], ["O", 0.03, 0.4872, 0.6162], ["O", 0.048, 0.9304, 0.779], ["Sm", 0.0553, 0.6021, 0.8786], ["O", 0.4903, 0.8028, 0.6761], ["Sm", 0.3695, 0.5665, 0.8806], ["Sm", 0.6943, 0.5665, 0.697], ["O", 0.1704, 0.8176, 0.8539], ["N", 0.2487, 0.0578, 0.7276], ["O", 0.8438, 0.604, 0.7899], ["N", 0.7325, 0.9561, 0.7899], ["O", 0.7335, 0.2813, 0.7858], ["N", 0.273, 0.0372, 0.906], ["Sm", 0.0437, 0.2743, 0.7017], ["N", 0.1525, 0.8383, 0.6245], ["O", 0.7677, 0.6338, 0.9594], ["N", 0.4504, 0.4555, 0.8558]]}, "structure_after_r2scan": {"lattice_angstrom": [[9.567, 5.524, 0.0], [-9.567, 5.524, 0.0], [0.0, 0.0, 48.394]], "sites_fractional": [["Ga", 0.0107, 0.5056, 0.5785], ["Ga", 0.1628, 0.8365, 0.5833], ["Ga", 0.0021, 0.0169, 0.5794], ["Ga", 0.1492, 0.3165, 0.5811], ["Ga", 0.3367, 0.6699, 0.5805], ["Ga", 0.3436, 0.1718, 0.5804], ["Ga", 0.4951, 0.5015, 0.5787], ["Ga", 0.6742, 0.8448, 0.581], ["Ga", 0.5013, 0.9971, 0.5697], ["Ga", 0.6759, 0.3287, 0.5794], ["Ga", 0.8202, 0.6571, 0.5802], ["Ga", 0.8539, 0.1629, 0.5794], ["N", 0.1731, 0.6772, 0.5668], ["N", 0.3341, 0.0007, 0.5667], ["N", 0.1791, 0.1682, 0.5656], ["N", 0.3214, 0.4936, 0.5678], ["N", 0.5025, 0.8308, 0.5649], ["N", 0.5106, 0.3377, 0.567], ["N", 0.6623, 0.6697, 0.5665], ["N", 0.8341, 0.9967, 0.5631], ["N", 0.6761, 0.1621, 0.5664], ["N", 0.8379, 0.5, 0.5667], ["N", 0.993, 0.835, 0.5692], ["N", 0.0001, 0.3382, 0.5643], ["Ga", 0.168, 0.6687, 0.5267], ["Ga", 0.3296, 0.9997, 0.5257], ["Ga", 0.1681, 0.1673, 0.526], ["Ga", 0.3301, 0.4982, 0.5271], ["Ga", 0.5006, 0.8299, 0.5249], ["Ga", 0.5013, 0.3342, 0.5266], ["Ga", 0.6667, 0.6679, 0.5265], ["Ga", 0.833, 0.9992, 0.5247], ["Ga", 0.6712, 0.1689, 0.5254], ["Ga", 0.8346, 0.5007, 0.5264], ["Ga", 0.9982, 0.8338, 0.5277], ["Ga", 0.0005, 0.3342, 0.5253], ["N", 0.0, 0.5, 0.5129], ["N", 0.1667, 0.8333, 0.5129], ["N", 0.0, 0.0, 0.5129], ["N", 0.1667, 0.3333, 0.5129], ["N", 0.3333, 0.6667, 0.5129], ["N", 0.3333, 0.1667, 0.5129], ["N", 0.5, 0.5, 0.5129], ["N", 0.6667, 0.8333, 0.5129], ["N", 0.5, 0.0, 0.5129], ["N", 0.6667, 0.3333, 0.5129], ["N", 0.8333, 0.6667, 0.5129], ["N", 0.8333, 0.1667, 0.5129], ["Ga", 0.0, 0.5, 0.4724], ["Ga", 0.1667, 0.8333, 0.4724], ["Ga", 0.0, 0.0, 0.4724], ["Ga", 0.1667, 0.3333, 0.4724], ["Ga", 0.3333, 0.6667, 0.4724], ["Ga", 0.3333, 0.1667, 0.4724], ["Ga", 0.5, 0.5, 0.4724], ["Ga", 0.6667, 0.8333, 0.4724], ["Ga", 0.5, 0.0, 0.4724], ["Ga", 0.6667, 0.3333, 0.4724], ["Ga", 0.8333, 0.6667, 0.4724], ["Ga", 0.8333, 0.1667, 0.4724], ["N", 0.1667, 0.6667, 0.4592], ["N", 0.3333, 1.0, 0.4592], ["N", 0.1667, 0.1667, 0.4592], ["N", 0.3333, 0.5, 0.4592], ["N", 0.5, 0.8333, 0.4592], ["N", 0.5, 0.3333, 0.4592], ["N", 0.6667, 0.6667, 0.4592], ["N", 0.8333, 1.0, 0.4592], ["N", 0.6667, 0.1667, 0.4592], ["N", 0.8333, 0.5, 0.4592], ["N", 0.0, 0.8333, 0.4592], ["N", 1.0, 0.3333, 0.4592], ["Ga", 0.1667, 0.6667, 0.4188], ["Ga", 0.3333, 1.0, 0.4188], ["Ga", 0.1667, 0.1667, 0.4188], ["Ga", 0.3333, 0.5, 0.4188], ["Ga", 0.5, 0.8333, 0.4188], ["Ga", 0.5, 0.3333, 0.4188], ["Ga", 0.6667, 0.6667, 0.4188], ["Ga", 0.8333, 1.0, 0.4188], ["Ga", 0.6667, 0.1667, 0.4188], ["Ga", 0.8333, 0.5, 0.4188], ["Ga", 0.0, 0.8333, 0.4188], ["Ga", 1.0, 0.3333, 0.4188], ["N", 0.0, 0.5, 0.4055], ["N", 0.1667, 0.8333, 0.4055], ["N", 0.0, 0.0, 0.4055], ["N", 0.1667, 0.3333, 0.4055], ["N", 0.3333, 0.6667, 0.4055], ["N", 0.3333, 0.1667, 0.4055], ["N", 0.5, 0.5, 0.4055], ["N", 0.6667, 0.8333, 0.4055], ["N", 0.5, 0.0, 0.4055], ["N", 0.6667, 0.3333, 0.4055], ["N", 0.8333, 0.6667, 0.4055], ["N", 0.8333, 0.1667, 0.4055], ["Ga", 0.0, 0.5, 0.3651], ["Ga", 0.1667, 0.8333, 0.3651], ["Ga", 0.0, 0.0, 0.3651], ["Ga", 0.1667, 0.3333, 0.3651], ["Ga", 0.3333, 0.6667, 0.3651], ["Ga", 0.3333, 0.1667, 0.3651], ["Ga", 0.5, 0.5, 0.3651], ["Ga", 0.6667, 0.8333, 0.3651], ["Ga", 0.5, 0.0, 0.3651], ["Ga", 0.6667, 0.3333, 0.3651], ["Ga", 0.8333, 0.6667, 0.3651], ["Ga", 0.8333, 0.1667, 0.3651], ["N", 0.1667, 0.6667, 0.3519], ["N", 0.3333, 1.0, 0.3519], ["N", 0.1667, 0.1667, 0.3519], ["N", 0.3333, 0.5, 0.3519], ["N", 0.5, 0.8333, 0.3519], ["N", 0.5, 0.3333, 0.3519], ["N", 0.6667, 0.6667, 0.3519], ["N", 0.8333, 1.0, 0.3519], ["N", 0.6667, 0.1667, 0.3519], ["N", 0.8333, 0.5, 0.3519], ["N", 0.0, 0.8333, 0.3519], ["N", 1.0, 0.3333, 0.3519], ["H", 0.3333, 1.0, 0.3308], ["H", 0.1667, 0.1667, 0.3308], ["H", 0.3333, 0.5, 0.3308], ["H", 0.5, 0.8333, 0.3308], ["H", 0.6667, 0.6667, 0.3308], ["H", 0.6667, 0.1667, 0.3308], ["H", 0.8333, 0.5, 0.3308], ["H", 0.0, 0.8333, 0.3308], ["H", 1.0, 0.3333, 0.3308], ["Ga", 0.0019, 0.5162, 0.0008], ["Ga", 0.1572, 0.8496, 0.0007], ["Ga", 0.0085, 0.9879, 0.9996], ["Ga", 0.1481, 0.3205, 0.0004], ["Ga", 0.3332, 0.6646, 0.9998], ["Ga", 0.3361, 0.1741, 0.0003], ["Ga", 0.498, 0.4995, 0.01], ["Ga", 0.6699, 0.8426, 0.9989], ["Ga", 0.493, 0.9946, 0.9996], ["Ga", 0.6695, 0.3252, 0.0004], ["Ga", 0.8181, 0.6587, 0.9986], ["Ga", 0.8666, 0.1787, 0.9961], ["N", 0.1733, 0.6817, 0.0123], ["N", 0.3339, 0.0075, 0.0138], ["N", 0.1668, 0.1651, 0.014], ["N", 0.3239, 0.4907, 0.0134], ["N", 0.4992, 0.8313, 0.013], ["N", 0.5064, 0.3352, 0.0146], ["N", 0.6617, 0.6721, 0.014], ["N", 0.8442, 0.0029, 0.0115], ["N", 0.6726, 0.1573, 0.0113], ["N", 0.8278, 0.4991, 0.0131], ["N", 0.9813, 0.8158, 0.0162], ["N", 0.0006, 0.35, 0.0154], ["Ga", 0.1673, 0.6692, 0.053], ["Ga", 0.3336, 0.0007, 0.0537], ["Ga", 0.1666, 0.1661, 0.0537], ["Ga", 0.3289, 0.4985, 0.0545], ["Ga", 0.5004, 0.8337, 0.0532], ["Ga", 0.5008, 0.3305, 0.0549], ["Ga", 0.6701, 0.6708, 0.0545], ["Ga", 0.8357, 0.0017, 0.0525], ["Ga", 0.6688, 0.1644, 0.0522], ["Ga", 0.8329, 0.5004, 0.0533], ["Ga", 0.9977, 0.8313, 0.0548], ["Ga", 0.9986, 0.3348, 0.0543], ["N", 0.0, 0.5, 0.0669], ["N", 0.1667, 0.8333, 0.0669], ["N", 0.0, 0.0, 0.0669], ["N", 0.1667, 0.3333, 0.0669], ["N", 0.3333, 0.6667, 0.0669], ["N", 0.3333, 0.1667, 0.0669], ["N", 0.5, 0.5, 0.0669], ["N", 0.6667, 0.8333, 0.0669], ["N", 0.5, 0.0, 0.0669], ["N", 0.6667, 0.3333, 0.0669], ["N", 0.8333, 0.6667, 0.0669], ["N", 0.8333, 0.1667, 0.0669], ["Ga", 0.0, 0.5, 0.1073], ["Ga", 0.1667, 0.8333, 0.1073], ["Ga", 0.0, 0.0, 0.1073], ["Ga", 0.1667, 0.3333, 0.1073], ["Ga", 0.3333, 0.6667, 0.1073], ["Ga", 0.3333, 0.1667, 0.1073], ["Ga", 0.5, 0.5, 0.1073], ["Ga", 0.6667, 0.8333, 0.1073], ["Ga", 0.5, 0.0, 0.1073], ["Ga", 0.6667, 0.3333, 0.1073], ["Ga", 0.8333, 0.6667, 0.1073], ["Ga", 0.8333, 0.1667, 0.1073], ["N", 0.1667, 0.6667, 0.1206], ["N", 0.3333, 1.0, 0.1206], ["N", 0.1667, 0.1667, 0.1206], ["N", 0.3333, 0.5, 0.1206], ["N", 0.5, 0.8333, 0.1206], ["N", 0.5, 0.3333, 0.1206], ["N", 0.6667, 0.6667, 0.1206], ["N", 0.8333, 1.0, 0.1206], ["N", 0.6667, 0.1667, 0.1206], ["N", 0.8333, 0.5, 0.1206], ["N", 0.0, 0.8333, 0.1206], ["N", 1.0, 0.3333, 0.1206], ["Ga", 0.1667, 0.6667, 0.161], ["Ga", 0.3333, 1.0, 0.161], ["Ga", 0.1667, 0.1667, 0.161], ["Ga", 0.3333, 0.5, 0.161], ["Ga", 0.5, 0.8333, 0.161], ["Ga", 0.5, 0.3333, 0.161], ["Ga", 0.6667, 0.6667, 0.161], ["Ga", 0.8333, 1.0, 0.161], ["Ga", 0.6667, 0.1667, 0.161], ["Ga", 0.8333, 0.5, 0.161], ["Ga", 0.0, 0.8333, 0.161], ["Ga", 1.0, 0.3333, 0.161], ["N", 0.0, 0.5, 0.1742], ["N", 0.1667, 0.8333, 0.1742], ["N", 0.0, 0.0, 0.1742], ["N", 0.1667, 0.3333, 0.1742], ["N", 0.3333, 0.6667, 0.1742], ["N", 0.3333, 0.1667, 0.1742], ["N", 0.5, 0.5, 0.1742], ["N", 0.6667, 0.8333, 0.1742], ["N", 0.5, 0.0, 0.1742], ["N", 0.6667, 0.3333, 0.1742], ["N", 0.8333, 0.6667, 0.1742], ["N", 0.8333, 0.1667, 0.1742], ["Ga", 0.0, 0.5, 0.2147], ["Ga", 0.1667, 0.8333, 0.2147], ["Ga", 0.0, 0.0, 0.2147], ["Ga", 0.1667, 0.3333, 0.2147], ["Ga", 0.3333, 0.6667, 0.2147], ["Ga", 0.3333, 0.1667, 0.2147], ["Ga", 0.5, 0.5, 0.2147], ["Ga", 0.6667, 0.8333, 0.2147], ["Ga", 0.5, 0.0, 0.2147], ["Ga", 0.6667, 0.3333, 0.2147], ["Ga", 0.8333, 0.6667, 0.2147], ["Ga", 0.8333, 0.1667, 0.2147], ["N", 0.1667, 0.6667, 0.2279], ["N", 0.3333, 1.0, 0.2279], ["N", 0.1667, 0.1667, 0.2279], ["N", 0.3333, 0.5, 0.2279], ["N", 0.5, 0.8333, 0.2279], ["N", 0.5, 0.3333, 0.2279], ["N", 0.6667, 0.6667, 0.2279], ["N", 0.8333, 1.0, 0.2279], ["N", 0.6667, 0.1667, 0.2279], ["N", 0.8333, 0.5, 0.2279], ["N", 0.0, 0.8333, 0.2279], ["N", 1.0, 0.3333, 0.2279], ["H", 0.3333, 1.0, 0.249], ["H", 0.1667, 0.1667, 0.249], ["H", 0.3333, 0.5, 0.249], ["H", 0.5, 0.8333, 0.249], ["H", 0.6667, 0.6667, 0.249], ["H", 0.6667, 0.1667, 0.249], ["H", 0.8333, 0.5, 0.249], ["H", 0.0, 0.8333, 0.249], ["H", 1.0, 0.3333, 0.249], ["O", 0.8464, 0.1529, 0.8558], ["Sm", 0.1414, 0.8098, 0.9364], ["Sm", 0.552, 0.3803, 0.6383], ["O", 0.6121, 0.3493, 0.9068], ["Sm", 0.0252, 0.9371, 0.7105], ["Sr", 0.2345, 0.1847, 0.768], ["O", 0.6652, 0.3032, 0.9631], ["O", 0.918, 0.6905, 0.7213], ["O", 0.7685, 0.599, 0.6172], ["O", 0.4552, 0.1127, 0.6764], ["Sr", 0.5555, 0.0127, 0.6381], ["O", 0.1506, 0.494, 0.6792], ["O", 0.2392, 0.6893, 0.7313], ["O", 0.9415, 0.3931, 0.9097], ["N", 0.7899, 0.8057, 0.6743], ["N", 0.7008, 0.9036, 0.6183], ["Sm", 0.6782, 0.8799, 0.8455], ["N", 0.2431, 0.3639, 0.7272], ["Sm", 0.6935, 0.2368, 0.8767], ["O", 0.5621, 0.0295, 0.9068], ["Sm", 0.2729, 0.6925, 0.8211], ["O", 0.9719, 0.5876, 0.6616], ["O", 0.2405, 0.145, 0.8218], ["Sm", 0.7818, 0.7943, 0.9281], ["Sm", 0.2014, 0.6777, 0.6448], ["Sm", 0.2451, 0.0355, 0.6515], ["N", 0.9419, 0.7026, 0.9089], ["Sm", 0.3668, 0.2654, 0.7055], ["Sm", 0.152, 0.133, 0.9418], ["O", 0.6816, 0.2861, 0.6168], ["N", 0.902, 0.3481, 0.7259], ["Sm", 0.0227, 0.142, 0.8264], ["O", 0.7775, 0.8189, 0.8794], ["O", 0.3808, 0.7203, 0.6172], ["Sm", 0.47, 0.492, 0.8108], ["O", 0.1482, 0.5077, 0.8518], ["Sm", 0.8324, 0.1505, 0.7632], ["O", 0.252, 0.7022, 0.9098], ["Sm", 0.351, 0.9274, 0.71], ["O", 0.6593, 0.6877, 0.8245], ["Sm", 0.3651, 0.5794, 0.7029], ["N", 0.1021, 0.1019, 0.6743], ["O", 0.3399, 0.6251, 0.9628], ["Sm", 0.9341, 0.4047, 0.8172], ["Sm", 0.8188, 0.8115, 0.7906], ["N", 0.0292, 0.2432, 0.967], ["Sm", 0.1545, 0.9236, 0.8155], ["O", 0.3747, 0.1826, 0.618], ["Sm", 0.512, 0.1439, 0.8062], ["Sr", 0.0735, 0.7465, 0.7615], ["O", 0.5422, 0.6654, 0.9132], ["Sm", 0.1333, 0.4615, 0.9422], ["O", 0.5923, 0.3636, 0.7237], ["O", 0.6716, 0.8559, 0.961], ["O", 0.5677, 0.727, 0.7313], ["O", 0.4318, 0.9545, 0.9629], ["Sm", 0.894, 0.0405, 0.6456], ["Sr", 0.4716, 0.4656, 0.9408], ["N", 0.0858, 0.5841, 0.7933], ["O", 0.9457, 0.9109, 0.8311], ["Sm", 0.6862, 0.9056, 0.7032], ["Sm", 0.9311, 0.7427, 0.6448], ["O", 0.1056, 0.1463, 0.8688], ["Sm", 0.505, 0.8319, 0.7662], ["O", 0.3437, 0.9061, 0.7956], ["N", 0.484, 0.4901, 0.6773], ["O", 0.0133, 0.5628, 0.963], ["O", 0.3726, 0.6155, 0.7892], ["Sm", 0.4835, 0.8157, 0.9353], ["N", 0.0027, 0.1703, 0.6061], ["Sm", 0.3698, 0.9237, 0.8778], ["O", 0.8999, 0.0488, 0.7255], ["Sm", 0.6814, 0.2372, 0.7036], ["O", 0.9527, 0.014, 0.9165], ["N", 0.0324, 0.2778, 0.7894], ["N", 0.2301, 0.36, 0.9143], ["O", 0.3658, 0.234, 0.9635], ["Sm", 0.8139, 0.4808, 0.9362], ["Sm", 0.9863, 0.2101, 0.8954], ["Sm", 0.0286, 0.5763, 0.7055], ["O", 0.7178, 0.4088, 0.6723], ["O", 0.5885, 0.0187, 0.7307], ["Sm", 0.0126, 0.9092, 0.879], ["O", 0.7897, 0.1511, 0.6679], ["Sm", 0.483, 0.1456, 0.936], ["O", 0.4497, 0.781, 0.8567], ["Sm", 0.1685, 0.477, 0.7637], ["Sr", 0.6962, 0.5737, 0.8664], ["N", 0.501, 0.3281, 0.788], ["Sm", 0.5577, 0.6964, 0.6418], ["Sm", 0.8697, 0.3734, 0.6436], ["O", 0.1732, 0.8329, 0.6802], ["O", 0.4788, 0.5046, 0.6158], ["N", 0.4906, 0.131, 0.8531], ["Sm", 0.7071, 0.4207, 0.7653], ["O", 0.8337, 0.4517, 0.8554], ["N", 0.0996, 0.9361, 0.9694], ["Sm", 0.3406, 0.2244, 0.8679], ["O", 0.0471, 0.5013, 0.6155], ["O", 0.0477, 0.9399, 0.7772], ["Sm", 0.034, 0.5874, 0.8795], ["O", 0.4744, 0.805, 0.675], ["Sm", 0.348, 0.5527, 0.8813], ["Sm", 0.696, 0.5776, 0.6992], ["O", 0.1516, 0.8031, 0.8542], ["N", 0.2525, 0.0453, 0.7276], ["O", 0.832, 0.6239, 0.783], ["N", 0.701, 0.9455, 0.7916], ["O", 0.7388, 0.2644, 0.79], ["N", 0.2572, 0.0186, 0.909], ["Sm", 0.0448, 0.2649, 0.7008], ["N", 0.1509, 0.8443, 0.6219], ["O", 0.7526, 0.622, 0.9617], ["N", 0.4386, 0.4471, 0.8564]]}, "definitions": "The barrier for holes is the channel's valence edge less the insulator's, and that for electrons is the insulator's conduction edge less the channel's. By our own rule, the glass's valence edge passes over one filled level for every 20 anions, which in oxides usually puts it 0.2 to 0.7 eV under the highest, and with nitrogen can put it further. Its conduction edge passes over up to as many empty levels that are spread over fewer than ten atoms.", "notes_on_the_results": {"caveats": ["Half or more of this design's stacks partly crystallised, so its mean barriers aren't those of a wholly amorphous insulator."]}, "run_times": ["r²SCAN and HSE06 on the channel's crystal in our DFT code (4 atoms): 11 s on 16 vCPUs (Intel Xeon).", "melt, quench and vibrations of the glass with PET-MAD, 6 runs (95 atoms): 736 to 1,253 s each on 4 vCPUs (AMD EPYC, Intel Xeon).", "r²SCAN relaxation of the glass in our DFT code, 6 runs (95 atoms): 220 to 1,102 s each on 16 vCPUs (Intel Xeon).", "levels of the glass in our DFT code, once with HSE06 and twice with dielectric-dependent PBE0, 6 runs (95 atoms): 333 to 635 s each on 16 vCPUs (Intel Xeon).", "melt and quench of the insulator on the channel with PET-MAD, 10 runs (282 atoms): 790 to 1,438 s each on 16 vCPUs (AMD EPYC, Intel Xeon).", "r²SCAN relaxation of the stack in our DFT code, 10 runs (372 atoms): 877 to 1,433 s each on 16 vCPUs (Intel Xeon)."]}